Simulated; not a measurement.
{"formula": "Au5InTe", "space_group": "P4/mmm", "property": "Bader charges", "method": {"name": "r²SCAN, with Bader's analysis of the density", "program": "our DFT code", "known_error": "In our tests on over 100 crystals, our DFT code's and VASP's mean charges of an element differed by 0.01 e in the median, and by about 0.3 e at most, in perchlorates, where our DFT code's match a calculation with all the electrons."}, "notes": ["Sites are numbered by element in the order of the structure's list, and are given only where an element's atoms differ by 0.05 e or more.", "A Bader charge is not an oxidation state: in a salt it's usually smaller, and in an alloy it also counts how the atoms share the space.", "Our own script averages the atoms' charges, and gives any maximum of the density on a bond between two like atoms of a non-metal or metalloid to those atoms.", "Electrons between the atoms, as in an electride, count as an atom's unless the density has a maximum there.", "The values leave out spin–orbit coupling."], "values": {"mean_charges_e": {"Au": -0.23, "In": 0.98, "Te": 0.17}, "charges_of_unlike_sites_e": {"Au1": -0.29, "Au2": -0.21}, "mean_basin_volumes_Å3": {"Au": 20.6, "In": 15.0, "Te": 26.6}}, "structure": {"cell": {"a": 4.155, "c": 8.387}, "sites": [["Au", "1a", 0, 0, 0], ["Au", "4i", 0, 0.5, 0.2492], ["In", "1c", 0.5, 0.5, 0], ["Te", "1b", 0, 0, 0.5]], "relaxed_in": "r²SCAN", "starting_structure": "a calculated one from the Alexandria database"}, "ground_state": {"method": "r²SCAN", "program": "our DFT code", "energy_above_hull_meV_per_atom": 132, "magnetic_order": "none"}, "run_times": {"this_property": ["Our DFT code, r²SCAN single point with Bader charges (7 atoms, 576 k-points): 26 s on 4 vCPUs (Intel Xeon)."]}}